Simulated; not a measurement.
{"formula": "Ti2NiRu", "space_group": "P4/mmm", "property": "orbital make-up of the electronic states", "method": {"name": "r²SCAN, with Löwdin's projections of the states", "program": "our DFT code", "known_error": "In our tests on 61 crystals, our DFT code and VASP agreed within 0.05 eV on a centre and 1 point on a share nine times in ten, but another choice of orbitals often changes a share by 10 to 60% of itself, and typically moves a centre by 0.1 eV, or by 0.3 for an early metal's d and 0.7 for a metal's p."}, "notes": ["Our DFT code projects the states on free atoms' orbitals, made orthogonal by Löwdin's method, and our own script averages over energy, so counts and shares are approximate.", "A shell's centre is the mean energy of the middle 80% of its filled states, over all its element's atoms, and its marks are the means around their 10% and 90% points. Its count includes its share of the bonds, so a formally empty shell has one too.", "Energies are from the Fermi level, and states are counted down to −12 eV, or −17 for Ti 3d. A shell may have gaps between its marks, so its centre is a mean and needn't be a level. Weight in a distant band can pull a mark far out, and the centre too.", "Densities of states are of both spins, and are converged to about 5%, except beside narrow peaks and in dips. Those at the Fermi level are averaged over about 0.1 eV, so beside a steep edge they take in its tail.", "The rest of the states lies in shells that aren't named, such as most elements' outer s, or in no orbital, as between the atoms. Most metals' empty p shells aren't projected on, so their neighbours' counts and shares take in part of that weight.", "The remaining notes are on the crystal's structure and ground state.", "r²SCAN can give a metal moments that are too large, or that the real one lacks, and can choose the wrong order."], "values": {"filled_shells": {"Ti 3d": {"electrons_per_atom": 2.9, "centre_eV": -2.45, "lower_mark_eV": -4.4, "upper_mark_eV": -0.3}, "Ni 3d": {"electrons_per_atom": 8.7, "centre_eV": -2.67, "lower_mark_eV": -3.9, "upper_mark_eV": -1.4}, "Ru 4d": {"electrons_per_atom": 7.4, "centre_eV": -3.1, "lower_mark_eV": -4.5, "upper_mark_eV": -1.7}}, "states_at_the_fermi_level_per_eV_per_atom": 0.5, "mean_states_per_eV_per_atom_in_ranges_from_the_fermi_level": {"−1.5 to 0 eV": 0.58, "−0.3 to 0 eV": 0.73, "0 to 0.3 eV": 0.51, "0 to 1.5 eV": 1.31}, "shares_at_the_fermi_level_percent": {"Ti 3d": 62, "Ni 3d": 15, "Ru 4d": 8, "the rest": 16}, "states_at_the_fermi_level_per_eV_per_atom_of_its_element": {"Ti 3d": 0.62, "Ni 3d": 0.3, "Ru 4d": 0.16}}, "structure": {"cell": {"a": 3.068, "c": 5.924}, "sites": [["Ti", "2g", 0, 0, 0.2448], ["Ni", "1c", 0.5, 0.5, 0], ["Ru", "1d", 0.5, 0.5, 0.5]], "relaxed_in": "r²SCAN", "starting_structure": "a calculated one from the Alexandria database"}, "ground_state": {"method": "r²SCAN", "program": "our DFT code", "energy_above_hull_meV_per_atom": 40, "magnetic_order": "antiferromagnetic"}, "notes_on_the_results": {"notes": ["Within 1.5 eV of the Fermi level the density of states, per eV and atom and averaged over about 0.1 eV, is highest (2.01) at +1.30 eV. Within 1.5 eV of the Fermi level it is lowest (0.34) at −0.90 eV."]}, "run_times": {"this_property": ["Our DFT code, r²SCAN single point with density of states (8 atoms, 9×9×9 k-mesh, 16×16×16 k-mesh for the density of states, spin-polarised): 28 s on 16 vCPUs (AMD EPYC)."]}}